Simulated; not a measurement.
{"formula": "CsK2PuCl6", "space_group": "R3", "property": "effective masses", "method": {"name": "r²SCAN+rVV10 without spin–orbit coupling or phonons, as the bare bands' conductivity masses, averaged over each edge's carriers at 300 K", "program": "The DFT code and BoltzTraP2 26.3.1"}, "notes": ["A carrier's mass is the harmonic mean over directions.", "The distance to the next band is the least at one k-point, among the states within 0.1 eV of the edge.", "The masses are averaged over magnetic domains.", "A density-of-states mass is that of one band with both spins which would hold as many carriers.", "The moments are held in their order, which a real crystal may have lost at 300 K. Another order, even of nearly the same energy, can halve or double a heavy mass.", "Values are capped at 50 mₑ. A heavier mass is only rough, and the interpolation's noise can make it far too light.", "In reality an actinide's 5f bands are much changed by spin–orbit coupling and by correlation, which are left out, so the figures for any edge that is made of them are only a rough guide.", "Coordinates of k are in the reciprocal axes of the conventional cell.", "The remaining notes are on the crystal's structure and ground state.", "A partly filled 5f shell has several states in r²SCAN, and a calculation can end in one that is up to 0.1 eV per atom above the lowest, with another gap and another ranking of the magnetic orders.", "r²SCAN puts the filled 5f levels of plutonium too high and the empty ones too low, so the real gap may be much wider than r²SCAN's, as it was by 1.5 to 2 eV in our tests of three dioxides.", "With spin–orbit coupling a gap in r²SCAN+rVV10 is usually too narrow, so it needn't be nearer the real one than the gap without.", "r²SCAN+rVV10 can choose the wrong magnetic order, or give one to a crystal that really has none."], "caution": "Some of these results are doubtful; see the notes after them.", "values": {"electron_mass_mₑ": "over 50", "electron_masses_by_direction_mₑ": {"in the ab plane": "over 50", "along c": "over 50"}, "electron_density_of_states_mass_mₑ": 22, "effective_density_of_conduction_states_at_300_K_per_cm3": 2.6e+21, "conduction_bottom_at": "zone-boundary point k = (0, 0.5, 1)", "distance_to_the_next_conduction_band_of_its_spin_eV": 0.02, "distance_to_the_conduction_bottom_of_the_other_spin_eV": 1.65, "hole_mass_mₑ": "over 50", "hole_masses_by_direction_mₑ": {"in the ab plane": "over 50", "along c": "over 50"}, "hole_density_of_states_mass_mₑ": 22, "effective_density_of_valence_states_at_300_K_per_cm3": 2.6e+21, "valence_top_at": "zone-boundary point k = (0.5, 0, 0.5)", "distance_to_the_next_valence_band_of_its_spin_eV": 0.22, "distance_to_the_valence_top_of_the_other_spin_eV": 2.57}, "structure": {"cell": {"a": 7.789, "c": 20.241}, "sites": [["Cs", "3a", 0, 0, 0], ["K", "3a", 0, 0, 0.2069], ["K", "3a", 0, 0, 0.7271], ["Pu", "3a", 0, 0, 0.5224], ["Cl", "9b", 0.0446, 0.3551, 0.119], ["Cl", "9b", 0.0898, 0.7099, 0.2763]], "relaxed_in": "r²SCAN+rVV10", "starting_structure": "a calculated one from the Alexandria database"}, "ground_state": {"method": "r²SCAN+rVV10", "program": "dft", "energy_above_hull_meV_per_atom": 65, "magnetic_order": "ferromagnetic", "kind_of_order_is_decided_in_this_method": false}, "notes_on_the_results": {"notes": ["Electrons, whose edge lies at the zone-boundary point k = (0, 0.5, 1): 490 mₑ in the ab plane and 390 along c, with a harmonic mean of 450. Their density-of-states mass, that of one band with both spins which would hold as many carriers as all their valleys do, is 22.3 mₑ. At the edge's own wavevector, the next band of its spin lies 0.03 eV higher. Among the states within 0.1 eV of the edge, that vertical distance falls to about 0.02 eV. The other spin's edge lies about 1.65 eV higher.", "The valence band comes within 0.02 eV of its top at the zone-boundary point k = (0, 0.5, 1) too.", "Holes, whose edge lies at the zone-boundary point k = (0.5, 0, 0.5): 39000 mₑ in the ab plane and 53000 along c, with a harmonic mean of 43000. Their band comes within 0.02 eV of that edge at the zone-boundary point k = (0, 0.5, 1), where the gap counts as direct. Their density-of-states mass, that of one band with both spins which would hold as many carriers as all their valleys do, is 22.3 mₑ. At the edge's own wavevector, the next band of its spin lies 0.22 eV lower. Among the states within 0.1 eV of the edge, that vertical distance is no smaller. The other spin's edge lies about 2.57 eV lower.", "The gap of these bands, 1.14 eV, is well under HSE06's, 3.77, so their edges may be other states than the real ones, or have other shapes.", "The remaining notes are on the crystal's structure and ground state.", "The ground state's moments on plutonium are the spins alone, without the orbital moments that spin–orbit coupling brings. The real moments on plutonium, and their order, may be quite different, or they may vanish.", "The magnetic order is undecided, since the lowest states are too close to rank with confidence.", "A distortion to a lower symmetry strains the crystal by up to 0.5% and shifts atoms by up to 0.05 Å, which is averaged out in the structure that is given."], "on_the_method": {"known_error": "We have no test on magnets or on bands as narrow as its electrons' and holes', whose masses depend strongly on the functional, and whose real carriers often hop as small polarons."}}, "run_times": {"this_property": ["r²SCAN+rVV10 single point with band energies, 5 runs (10 atoms, 5×5×5 k-mesh, spin-polarised): from 89 s (bands at 1 k-point) to 8.1 min (bands at 320 k-points) on 16 vCPUs, summing to 17 min.", "BoltzTraP2, band interpolation and Boltzmann transport (10 atoms, 5 bands, 92 irreducible k-points): 3 s on 4 vCPUs (Intel Xeon).", "Together these used 4.6 vCPU-hours."]}}